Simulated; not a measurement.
{"formula": "CaCu3Ga2Ta2O12", "space_group": "Pn-3", "property": "refractive index and optical absorption", "method": {"name": "r²SCAN by independent particles, moved to HSE06's gap, without excitons, local fields, phonons or spin–orbit coupling", "program": "dft", "known_error": "We have no test on magnets, and in our tests on 54 other crystals with direct gaps over 1.2 eV, it missed the refractive index measured below the gap by 3% on average."}, "notes": ["The onsets share the error of HSE06's gap. In our tests on nine magnetic oxides of copper, HSE06's gap was always wider than the measured one, by 1.4 eV on average.", "The remaining notes are on the crystal's structure and ground state.", "r²SCAN can choose the wrong magnetic order, or give one to a crystal that really has none."], "caution": "Some of these results are doubtful; see the notes after them.", "values": {"refractive_index_at_long_wavelengths": 2.09, "electronic_permittivity": 4.38, "refractive_index_at_589_nm": 2.14, "abbe_number": 30, "onset_of_direct_absorption_at_1_per_μm_eV": 3.84, "onset_above_band_gap_eV": 0.01, "onset_of_direct_absorption_at_10_per_μm_eV": 4.04, "direct_absorption_at_589_nm_per_μm": 0, "efficiency_of_an_ideal_solar_cell_0.5_μm_thick_by_direct_absorption_percent": 0.2}, "structure": {"origin_choice": 2, "cell": {"a": 7.458}, "sites": [["Ca", "2a", 0.25, 0.25, 0.25], ["Cu", "6d", 0.25, 0.75, 0.75], ["Ga", "4b", 0, 0, 0], ["Ta", "4c", 0.5, 0.5, 0.5], ["O", "24h", 0.0539, 0.5731, 0.7496]], "relaxed_in": "r²SCAN", "starting_structure": "a calculated one from the Open Quantum Materials Database"}, "ground_state": {"method": "r²SCAN", "program": "dft", "energy_above_hull_meV_per_atom": 47, "magnetic_order": "antiferromagnetic"}, "notes_on_the_results": {"notes": ["Every transition is moved up by 2.19 eV, which makes the least direct gap 3.83 eV, as in HSE06. That is also its band gap.", "The transition across r²SCAN's least direct gap, at M, is weak: its Kane energy 2|p|²/m is 0.01 eV, as a mean over polarisations. The first transition at that point whose mean Kane energy is 1 eV or more lies 2.61 eV higher.", "Up to 11 eV, the mean ε₂, smoothed by 0.1 eV, has peaks of 0.80 at 4.1 eV, 2.1 at 5.2 eV, 3.7 at 6.6 eV and 6.4 at 7.7 eV.", "The shift exceeds the gap that it corrects, so the strength of the absorption near the edge is uncertain. Where that absorption is strong, the index is uncertain too, even at long wavelengths. In a magnet one shift for all transitions is crude, and those within an ion's own shell, which colour many such crystals, are missing.", "The remaining notes are on the crystal's structure and ground state.", "Without a U, the gap in r²SCAN of a compound with moments on an open d shell can be several times too narrow."]}, "run_times": {"this_property": ["HSE06 single point with band energies (40 atoms, 3×3×3 k-mesh, bands at 3 k-points, spin-polarised): 62 s on 32 vCPUs (AMD EPYC).", "r²SCAN single point with independent-particle optics (40 atoms, 5×5×5 k-mesh, 320 bands, k·p interpolation between the k-points, spin-polarised): 1.7 min on 16 vCPUs (AMD EPYC).", "r²SCAN single point with independent-particle optics (40 atoms, 5×5×5 k-mesh, 1 k-point for the optics, 83 empty bands, spin-polarised): 78 s on 16 vCPUs (AMD EPYC).", "Together these used 81 vCPU-minutes."]}}